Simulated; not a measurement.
{"formula": "Ta2MoTe6", "space_group": "Cm", "property": "magnetic moments under pressure", "method": {"name": "r²SCAN+rVV10, from cells of slightly less and more volume with the shape and atoms relaxed, at 0 K", "program": "dft", "known_error": "In our tests of r²SCAN on three strongly magnetic metals, the net moment's fall with pressure was within 12% of the measured one in two of them, but three times too small in YFe₂, and in 29 crystals whose d ln m/d ln V was 1 or more, another meta-GGA found no magnetic order in half, and typically differed by a factor of two in the rest."}, "notes": ["Its molecules, chains or layers are only weakly bound to one another, so the modulus, and any slope per GPa, is rough.", "The values leave out spin–orbit coupling."], "caution": "Some of these results are doubtful; see the notes after them.", "values": {"log_moment_slope_with_log_volume": 5.71, "hydrostatic_bulk_modulus_GPa": 27.8}, "structure": {"cell": {"a": 6.321, "b": 10.95, "c": 7.252, "beta": 106.9}, "sites": [["Ta", "4b", 0, 0.1668, 0], ["Mo", "2a", 0.5025, 0, -0.0001], ["Te", "2a", 0.0862, 0, 0.7408], ["Te", "2a", 0.2582, 0, 0.2579], ["Te", "4b", 0.0784, 0.3354, 0.7398], ["Te", "4b", 0.2518, 0.3354, 0.2595]], "relaxed_in": "r²SCAN+rVV10", "starting_structure": "a guess, made by putting other elements into another crystal's structure, and relaxing or resizing it with learned potentials"}, "ground_state": {"method": "r²SCAN+rVV10", "program": "dft", "energy_above_hull_meV_per_atom": 25, "magnetic_order": "antiferromagnetic"}, "notes_on_the_results": {"notes": ["With 2% less and more volume (steps of 0.02 in ln V), and the shape and atoms relaxed, in the same magnetic order, the pressure changes by +0.63 and −0.48 GPa, which is a bulk modulus of 27.8 GPa. Each 1% of volume changes a by 0.14%, b by 0.13% and c by 0.68%, and the angles too.", "The integral of the spin density's size, which is 0.16 μB per atom, changes by −12.19% when squeezed and by +10.63% when stretched, so d ln m/d ln V is 5.71.", "Its elastic constants give a hydrostatic bulk modulus of 29.7 GPa instead, so the modulus and any slopes are rough.", "The remaining notes are on the crystal's structure and ground state.", "Learned potentials relaxed some other structures of this formula and put them higher, and DFT didn't calculate them, so one may still be lower.", "Only some starts reach its moments, and DFT often gives such a metal moments that the real one lacks, so this one's may not be real.", "In its magnetic order, a distortion shifts atoms by up to 0.01 Å, which is averaged out in the structure that is given."]}, "run_times": {"this_property": ["r²SCAN+rVV10 relaxation in a fixed cell, 11 runs (18 atoms, 192 k-points, spin-polarised): from 2.9 min (3 steps) to 9.1 min (5 steps) on 16 vCPUs (Intel Xeon), summing to 59 min."]}}